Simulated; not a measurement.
{"formula": "BaRuO3", "space_group": "R-3m", "property": "barrier to an atom's migration", "of": {"atom": "O", "mechanism": "vacancy", "path": "the easiest that leads in all three directions"}, "method": {"name": "r²SCAN in a supercell, on paths from nudged elastic bands in the learned potential PET-OMat", "program": "The DFT code, with UPET 0.3.1 and ASE 3.30 for the paths", "known_error": ""}, "notes": ["The barrier is the least energy, above the lowest form of one isolated vacancy, at which the hops that were found join into one network in three directions. The energy to make the vacancy, its binding to other defects, and zero-point motion are left out.", "The supercell has 60 atoms and repeats every 9.8 Å, with the crystal's lattice held. The vacancy is neutral, since the crystal comes out as a metal. If the real one has a gap, its vacancy may be charged, and have another barrier.", "The potential's own figures and the size corrections come from structures that the learned potential PET-OMat relaxed and DFT didn't. The potential was trained on PBE.", "Each energy has its own size correction, for the strain between the defect and its periodic copies, which the potential finds in a cell of 240 atoms.", "An element's sites are numbered in the order in which the structure lists them.", "The search follows a limited number of forms and hops, and can miss a lower path.", "Fixed settings of the search for hops, unless a run says otherwise: BFGS relaxes the defect's forms to 0.015 eV/Å or for 150 steps, whichever comes first. Each hop is first relaxed halfway along, in up to 5 of the roomiest ways past the atoms in between. Only hops that may bear on a barrier, and a few more, get a band, by one of those ways. Another way gets one only if its middle lies below that band's top, so a lower way can be missed. A band starts with 5 to 9 images between its ends, and has springs of 1 eV/Å² and the improved tangent. FIRE moves it to 0.3 eV/Å or for 25 steps, and then, with its top image climbing and looser limits for the others, to 0.04 eV/Å or for 80 steps. A band that passes a resting place is split there. A top image that hasn't settled is then moved on its own, by BFGS. A hop is given up if its ends relax to other places, if over 0.12 eV/Å is left on its top image, or if an atom jumps over 2.2 Å between images. In a larger cell BFGS relaxes each form and saddle to 0.01 eV/Å or for 110 steps, with a saddle kept from moving along its unstable mode, or along its band if none is found. It counts as lost there if its fastest atom's distance to one of its 4 nearest neighbours changes by over 0.3 Å. Any band still running 120 minutes into the search is stopped, and so is any relaxation at 180 minutes.", "Fixed settings of the denser bands in PET-OMat: up to 12 hops that still have no saddle, and may decide the easiest path or the barrier that was asked for, get such bands from two starts, and keep the lower. Those have 7 to 35 images between their ends, whatever number the run has set, and springs of 5 eV/Å². FIRE moves them whole for up to 250 steps, and only then do their top images climb, by BFGS. They are given up 220 minutes into the search, and in this potential the search's other two limits on time are 180 minutes longer than usual.", "Fixed settings of DFT's correction of a hop: it takes up to 10 quasi-Newton steps, which start from the potential's force constants and move no atom over 0.2 Å. They end once the next is predicted to change the energy by under 0.02 eV, or 0.06 after the last that is allowed, and that change is added. A saddle whose first forces reach 0.15 eV/Å (rms) is also tested by a step off it, if any step is left.", "The remaining notes are on the crystal's structure and ground state.", "Without a U, r²SCAN can turn an insulating oxide or halide with moments into a metal.", "r²SCAN can give a metal moments that are too large, or that the real one lacks, and can choose the wrong order."], "caution": "Some of these results are doubtful; see the notes after them.", "structure": {"cell": {"a": 5.771, "c": 21.549}, "sites": [["Ba", "3a", 0, 0, 0], ["Ba", "6c", 0, 0, 0.218], ["Ru", "3b", 0, 0, 0.5], ["Ru", "6c", 0, 0, 0.3832], ["O", "9e", 0.5, 0, 0], ["O", "18h", 0.1563, 0.8437, 0.5584]], "relaxed_in": "r²SCAN", "starting_structure": "a calculated one from the Materials Project"}, "values": {"barrier_in_all_three_directions_eV": 1.58, "hops_calculated_in_DFT": [{"between": "O2 and O1", "length_Å": 2.84, "saddle_above_the_lowest_form_eV": 1.58}], "neighbours_of_the_moving_atom": {"at_the_limiting_saddle": "1 Ru at 1.84 Å and 2 Ba at 2.55 to 2.58 Å", "nearest_other_atom_there": "O at 2.68 Å", "nearest_Ru_there_had_they_not_moved": "1.81 Å", "nearest_Ru_when_it_is_on_its_lattice_site": "2 at 1.98 Å"}, "size_correction_in_the_barrier_eV": -0.04, "by_the_learned_potential_alone": {"barrier_in_all_three_directions_eV": 1.3, "energies_along_the_limiting_hop_without_size_correction_eV": [0.0, 0.04, 0.26, 1.02, 1.34, 0.73, 0.49], "limiting_hop_bows_by_Å": 0.2}}, "ground_state": {"method": "r²SCAN", "program": "dft", "energy_above_hull_meV_per_atom": 0, "magnetic_order": "ferrimagnetic", "kind_of_order_is_decided_in_this_method": false}, "notes_on_the_results": {"notes": ["As the potential relaxes it, without DFT, the vacancy is lowest at O2. It is 0.43 eV higher at O1.", "The path also needs 1 other kind of hop, with a lower saddle, which this calculation left to the potential.", "The supercell's net moment is 8.0 μB with the vacancy at rest, and 6.0 at the saddle. Each was started from one pattern of spins, and other states of the spins or orbitals, which weren't searched, could shift the barrier.", "On the potential's vacancy and saddle, r²SCAN found forces of 0.28 eV/Å (rms). Relaxing them in r²SCAN moved atoms by up to 0.16 Å. That took 2 steps for the vacancy and 2 steps for the saddle.", "Of 9 candidate hops, the potential has a finished band for 3. With no correction for the cell's size, it has the limiting hop's top at 1.34 eV. The lowest hops that this calculation left to the potential are one from O2 to O2, of 2.96 Å, with its top at 0.79 eV; one from O1 to O1, of 2.89 Å along a, at 1.63 eV. Those with no finished band include one from O2 to O2, of 2.71 Å along a, whose roughly relaxed middle lies at 1.57 eV.", "The easiest path takes 1.58 eV, by a calculation that rests partly on structures which only the potential relaxed.", "To the potential this lattice is squeezed, with a mean pressure of 3.0 GPa, which can shift its own values. PET-OMat takes no spins as input, and learned mostly from parallel ones.", "In the supercell the potential has 1.34 eV for the saddle that limits its own easiest path, and on the same structures, with no atom moved, a second potential, MACE-MPA-0, has 1.44 eV.", "The remaining notes are on the crystal's structure and ground state.", "The magnetic order is undecided, since the states that were compared may fill their orbitals differently.", "A distortion to a lower symmetry strains the crystal by up to 0.5% and shifts atoms by up to 0.03 Å, which is averaged out in the structure that is given.", "The ground state leaves out spin–orbit coupling, which is strong on Ru, and can change or remove the moments, and with them the order and any gap."]}, "run_times": {"this_property": ["The learned potential PET-OMat, relaxations and nudged elastic bands for a vacancy's hops, then single points of the smaller cell in MACE-MPA-0 (59 atoms, at least 3 paths, minima and saddles relaxed again with 239 atoms): 2.5 min on 16 vCPUs (AMD EPYC).", "The learned potential PET-OMat, finite-difference Hessian to precondition DFT's steps, 2 runs (59 atoms): 31 to 35 s each on 4 vCPUs (AMD EPYC).", "r²SCAN single point, 2 runs (59 atoms, 80 k-points, spin-polarised): 7.6 to 8.1 min each on 16 vCPUs (AMD EPYC).", "r²SCAN single point, 5 runs (59 atoms, 80 k-points, spin-polarised): 4.0 to 5.1 min each on 16 vCPUs (AMD EPYC), summing to 22 min.", "Together these used 11 vCPU-hours."]}}